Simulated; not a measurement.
{"material": "Pd₃Sn with Sb on 1 of 5 Sn sites", "family": "alloyed compounds of solder joints and wire bonds", "design": {"compound": "Pd3Sn", "pad_additive": "none", "pad_percent": 20, "solder_additive": "Sb", "solder_percent": 20}, "formula": "Pd15Sn4Sb", "started_from": "a measured structure of the plain compound (Shelton et al., The Canadian Mineralogist 19, 599, 1981; Crystallography Open Database 9004160)", "space_group_of_that_start": "Pm-3m", "method": "r²SCAN, at 0 K, with the cell and atoms relaxed and without spin–orbit coupling", "check_against_measurements": {"summary": "For plain compounds the change of volume passed its check against diffraction, where differences between two missed by 1.6 percentage points (root mean square, 106 crystals), or 2.1 for those of Fe and Co (19). So did an additive's effect on it in alloys without Fe or Co, missing by 0.8 in 10 series. The heat was compared with calorimetry on 52 crystals, and on 11 additions, whose effects it missed by 3.7 kJ for each mole of atoms, against a bar of 2.5, and the energy above rivals is unchecked.", "properties": {"change of volume": {"bar": "missed, with an error in an additive's effect of 1.01 percentage points in alloys with Fe or Co, the only ones that missed, against a bar of 1 and 1.7 for predicting no change", "least_change_taken_as_resolved": "2.2 percentage points"}, "heat of reaction": {"bar": "missed, with an error in a change of 11 kJ for each mole of atoms, against a bar of 8 and 27 for predicting no change", "least_change_taken_as_resolved": "11.1 kJ/mol of atoms"}}}, "warnings": "The compound is in the lowest of the ordered structures that were tried, which isn't always the one that is known, and it may form only when hot or under pressure. Most measured compounds of Cu, Ni, Fe and Co give out more heat than is calculated, so a positive heat needn't mean that one doesn't form. The rivals are the elements and a list of binary compounds, calculated in the same way, with no solid solutions or ternary compounds. Phonons aren't tested.", "volume_change_on_forming_from_the_solid_elements_percent": -12.22, "heat_of_formation_kJ_per_mole_of_atoms": -49.68, "energy_above_its_rivals_kJ_per_mole_of_atoms": 0.45, "rivals_lowest_mixture_by_shares_of_the_atoms": {"Pd": 0.007, "Pd20Sb7": 0.193, "Pd3Sn": 0.8}, "largest_move_of_an_atom_on_relaxing_angstrom": 0.01, "largest_strain_of_the_cells_shape_percent": 0.0, "passes_the_test_of_stability": true, "test_of_stability": "On relaxing, no atom moves by over 0.6 Å and the cell's shape strains by at most 12%. The crystal also lies at most 5 kJ for each mole of atoms above its rivals, or, if the compound without additives already lies above its own rivals, at most 5 kJ more than that.", "volume_cubic_angstrom_per_atom": 16.05, "density_g_per_cm3": 11.344, "structure_before_relaxing": {"cell_angstrom": [[8.5058, -2.8353, 0.0], [8.5058, 2.8353, 0.0], [-1.8902, 0.0, 6.6828]], "symbols": ["Pd", "Pd", "Pd", "Sb", "Pd", "Pd", "Pd", "Sn", "Pd", "Pd", "Pd", "Sn", "Pd", "Pd", "Pd", "Sn", "Pd", "Pd", "Pd", "Sn"], "fractional_positions": [[0.9, 0.4, 0.1], [0.8, 0.3, 0.7], [0.5, 0.5, 0.0], [0.0, 0.0, 0.0], [0.1, 0.6, 0.9], [0.0, 0.5, 0.5], [0.7, 0.7, 0.8], [0.2, 0.2, 0.8], [0.3, 0.8, 0.7], [0.2, 0.7, 0.3], [0.9, 0.9, 0.6], [0.4, 0.4, 0.6], [0.5, 0.0, 0.5], [0.4, 0.9, 0.1], [0.1, 0.1, 0.4], [0.6, 0.6, 0.4], [0.7, 0.2, 0.3], [0.6, 0.1, 0.9], [0.3, 0.3, 0.2], [0.8, 0.8, 0.2]]}, "structure_after_relaxing": {"cell_angstrom": [[8.4956, -2.8317, 0.0], [8.4956, 2.8317, 0.0], [-1.8879, 0.0, 6.6716]], "symbols": ["Pd", "Pd", "Pd", "Sb", "Pd", "Pd", "Pd", "Sn", "Pd", "Pd", "Pd", "Sn", "Pd", "Pd", "Pd", "Sn", "Pd", "Pd", "Pd", "Sn"], "fractional_positions": [[0.8996, 0.40004, 0.10061], [0.79918, 0.30072, 0.6997], [0.5, 0.5, -0.0], [-0.0, -0.0, -0.0], [0.1004, 0.59996, 0.89939], [0.0, 0.5, 0.5], [0.70034, 0.70034, 0.80158], [0.20007, 0.20007, 0.7998], [0.30072, 0.79918, 0.6997], [0.20082, 0.69928, 0.3003], [0.89991, 0.89991, 0.5985], [0.39922, 0.39922, 0.59855], [0.5, 0.0, 0.5], [0.40004, 0.8996, 0.10061], [0.10009, 0.10009, 0.4015], [0.60078, 0.60078, 0.40145], [0.69928, 0.20082, 0.3003], [0.59996, 0.1004, 0.89939], [0.29966, 0.29966, 0.19842], [0.79993, 0.79993, 0.2002]]}, "additives_sites": "One ordered arrangement, the lowest that the learned potential PET-MAD found on relaxing candidates. It also gave the starting volume.", "unused_percentage": "Where the design's additive is \"none\", nothing is added, and the percentage beside it has no effect.", "run_times": ["search of arrangements with the learned potential PET-MAD (20 atoms): 15 s on 16 vCPUs (AMD EPYC).", "r²SCAN relaxation of the cell, 2 runs (20 atoms): 65 to 147 s each on 16 vCPUs (AMD EPYC).", "r²SCAN bands in the DFT code (20 atoms): 89 s on 16 vCPUs (Intel Xeon)."]}